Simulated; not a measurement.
{"formula": "HgCd2SeS2", "space_group": "Cmc2_1", "property": "electronic permittivity and Born charges", "method": {"name": "HSE06 perturbation theory, with the ions held, on the structure from r²SCAN+rVV10", "program": "dft", "known_error": "In our tests of HSE06 on 19 crystals without moments, the electronic permittivity was typically 2% from the measured one, and at worst 35% too low."}, "notes": ["The indices and the reflectance, at normal incidence, hold well below the gap and above the vibrations, and the polarisability is by Clausius and Mossotti's relation. A single permittivity is a mean over directions, and the single index and the reflectance follow from the mean electronic permittivity. The principal indices are listed lowest first, and the birefringence is their spread.", "Tensors have x along a and y in the plane of a and b, and a Born tensor is that of the atom at its site's listed position, with a row for each direction of the field.", "The structure's stability wasn't tested in HSE06.", "The values leave out spin–orbit coupling.", "The remaining notes are on the crystal's structure and ground state.", "Without spin–orbit coupling, a narrow gap in r²SCAN+rVV10 of a compound of Sb, Te, Hg or Tl can be too wide as well as too narrow."], "caution": "Some of these results are doubtful; see the notes after them.", "structure": {"cell": {"a": 12.623, "b": 7.278, "c": 6.87}, "sites": [["Hg", "4a", 0, 0.1774, 0], ["Cd", "8b", 0.1722, 0.3383, 0.4831], ["Se", "4a", 0, 0.1718, 0.6115], ["S", "8b", 0.1696, 0.3363, 0.114]], "relaxed_in": "r²SCAN+rVV10", "starting_structure": "a calculated one from the Alexandria database"}, "values": {"electronic_permittivity": 6.16, "refractive_index": 2.48, "principal_refractive_indices": [2.471, 2.474, 2.5], "birefringence": 0.03, "reflectance_below_the_gap": 0.181, "electronic_polarisability_Å3_per_formula_unit": 23.8, "electronic_permittivity_tensor": [[6.1, 0, 0], [0, 6.12, 0], [0, 0, 6.25]], "born_charges_e": [{"site": "Hg", "mean": 2.57, "tensor": [[2.46, 0, 0], [0, 2.52, 0.1], [0, -0.17, 2.74]]}, {"site": "Cd", "mean": 2.22, "tensor": [[2.23, -0.14, 0.09], [0.17, 2.2, 0.06], [-0.14, -0.08, 2.24]]}, {"site": "Se", "mean": -2.19, "tensor": [[-2.03, 0, 0], [0, -2.16, 0.03], [0, -0.07, -2.37]]}, {"site": "S", "mean": -2.42, "tensor": [[-2.45, 0, -0.01], [-0.17, -2.38, -0.01], [-0.08, -0.03, -2.42]]}]}, "ground_state": {"method": "r²SCAN+rVV10", "program": "dft", "energy_above_hull_meV_per_atom": 29, "magnetic_order": "none"}, "notes_on_the_results": {"notes": ["The DFT code puts the error of ε∞ from its k-points at 0.099, or 1.6% of its mean, which is within the 5% that we allow.", "Where the gap without exact exchange is narrow or closed, as it is here, HSE06's electronic permittivity can be far off."]}, "run_times": {"this_property": ["HSE06 single point (12 atoms, 36 k-points): 55 s on 16 vCPUs (AMD EPYC).", "HSE06 DFPT permittivity and Born charges with their ground state (12 atoms, 36 k-points, 8×8×8 k-mesh for the field's response in a reduced basis, 2×2×2 k-mesh for the exact exchange in that response): 21 min on 32 vCPUs (AMD EPYC).", "Together these used 12 vCPU-hours."]}}